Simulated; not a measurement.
{"step": "Al(hfac)(CH3)* → Al(hfac)* + CH3*", "abbreviations": {"hfac": "hexafluoroacetylacetonate, C5HO2F6"}, "face": "θ-CuAl₂(001)", "about": "Part of a network of reactions for the thermal atomic layer deposition of CuAl2 on itself. The slab was cut from the crystal at rev-vdW-DF2's lattice (a = 6.044, c = 4.870 Å), and is 7.1 Å thick, with its lowest 55% of atoms held and Al outermost. In rev-vdW-DF2 it had the lowest surface energy of 29 endings of 9 low-index faces that aren't polar, each in its smallest cell, at chemical potentials midway between those of the film's equilibria with its two neighbouring solids. In rev-vdW-DF2's tests of this slab with Cl, CO and an adatom, a finer k-mesh than the energies' moved an energy of adsorption by up to 0.07 eV (5.8%), a wider cell (where the site was the same) by 0.02 eV (1.8%), and more held layers by 0.10 eV (8.0%), where the percentages are of those energies' mean size. The film is taken to be this form of the crystal, though it may grow in another, or be amorphous.", "method": "Plane-wave PAW DFT in our DFT code. rev-vdW-DF2 made the structures and vibrations, from starts that learned potentials proposed, and r²SCAN+rVV10, optB88-vdW and RPBE are single points on those structures. optB88-vdW is close kin to rev-vdW-DF2, so their agreement shows little, and RPBE has no dispersion, so it binds large fragments too weakly. A star marks what is adsorbed. Each fragment is alone in its cell on a clean face, where a film that grows is crowded and rough. Energies are electronic, with no zero-point energy unless they say so. The slab is Al80Cu30, with its lowest 60 atoms held, in a cell of 1.83 nm² by 27.5 Å, with a dipole correction. Its k-mesh is 2×2 shifted for structures and 3×3 for energies, which are extrapolated from a Gaussian smearing of 0.2 eV. Each energy had a search for lower electronic states. rev-vdW-DF2's also tested for a magnet, and the other methods have spin only where it found one. Wavenumbers are with the slab held still, so by the reduced mass the stretch of a bond to one of its atoms is too low, by up to about half where that atom is much the lighter. Reactants and products are each at their lowest found, and apart, from runs that aren't among those timed here. Atoms count as bonded within 1.22 times the sum of their covalent radii plus 0.1 Å, and hollows of different stacking aren't told apart.", "search": "The learned potential PET-MAD began 18 scans and 40 guesses with the bonds half made, and refined the lowest, which it also tried at 24 other places. Another learned potential climbed from 32 copies of the lowest tops. DFT tried 2 of the lowest paths, and a lower one may exist. Moves between sites and conformers are taken to be faster than the step. One calculator jumped between all these structures, which is the likely cause of any warning on its trajectory's energy.", "known_errors": ["Against 15 barriers of small molecules on Ru, Rh, Ir and NiAl, derived from measurements (three are those of functionals that match molecular beams, one of them RPBE), the mean absolute error was 0.41 eV (46% of the mean size) in rev-vdW-DF2, 0.50 (55%) in r²SCAN+rVV10, 0.35 (39%) in optB88-vdW and 0.16 (18%) in RPBE. On average rev-vdW-DF2 put the 7 from the gas 0.56 eV (77%) too low, the 5 splittings on the surface 0.29 eV (31%) too low and the 3 recombinations 0.28 eV (22%) too high. In rev-vdW-DF2, 29 differences between them of over 0.2 eV (0.87 on average) were 58% off, and 86% had the right sign. So rev-vdW-DF2 missed our pass mark (0.2 eV and 25%, with differences under 50% off and 85% right in sign). RPBE met it. Trends between faces are barely tested. No measured case had a halogen, a precursor or a large ligand, or was on Mo or a silicide.", "In all 26 whole reactions that were checked against tabulated enthalpies (of metal halides, carbonyls and RuO₄), all four methods put the way from the gaseous precursor to the film too far uphill, by a mean 1.6 to 1.9 eV a molecule (47% to 57% of the mean size). Their spread doesn't show this error, and how it's shared among the steps is unknown.", "A random 162 steps were searched again on PET-MAD alone, about three times as hard and from another seed. In rev-vdW-DF2 its top was over 0.1 eV lower (about 14% of a typical barrier) in 24, and that much higher in 11. Only 10 of the lower ones were converged saddles that lead to the products, and those were at most 0.5 eV lower.", "As a test of the program alone, VASP made r²SCAN+rVV10 single points on the same structures for 1099 steps of smaller fragments without spin. Its barriers differed from our DFT code's by a mean 0.004 eV (0.6% of their mean size), and by at most 0.03."], "outcome": "The top is a saddle that was converged on DFT's forces, with a negative curvature along its mode. DFT relaxations from its two sides gave the structures before and after it. Those could stop at 0.05 eV/Å, so either may be a shelf and no true minimum.", "top_above_the_reactants_eV": {"r²SCAN+rVV10": 1.37, "optB88-vdW": 1.66, "RPBE": 1.45}, "reaction_energy_eV": {"rev-vdW-DF2": 0.93, "r²SCAN+rVV10": 0.92, "optB88-vdW": 1.05, "RPBE": 0.88, "range": "0.17 eV, 18% of their mean size (0.13 eV without RPBE)", "signs": "agree"}, "rates": {"about": "By transition-state theory, at kT/h over the highest in free energy of the top and the two sides, with no tunnelling, diffusion or count of equivalent paths. Where two fragments meet, a constant is per site, and is to be multiplied by both coverages. The adsorbate's atoms vibrate harmonically on a rigid slab, with imaginary modes and those under 50 cm⁻¹ raised to that, which understates the entropy of what is loosely bound.", "°C": [200, 300, 400], "forward": {"rev-vdW-DF2_zero_point_change_to_the_top_eV": 0.0, "rev-vdW-DF2_prefactor_over_the_top_at_300_°C_per_s": "4.2e+12", "log10_rate_constant_per_s": {"rev-vdW-DF2": [-3.7, -0.8, 1.2], "r²SCAN+rVV10": [-2.1, 0.5, 2.3], "optB88-vdW": [-5.1, -2.0, 0.2], "RPBE": [-2.8, -0.1, 1.8], "range": [3.0, 2.5, 2.1], "range_without_RPBE": [3.0, 2.5, 2.1]}}, "backward": {"rev-vdW-DF2_zero_point_change_to_the_top_eV": -0.01, "rev-vdW-DF2_prefactor_over_the_top_at_300_°C_per_s": "9.6e+11", "log10_rate_constant_per_s": {"rev-vdW-DF2": [5.8, 6.8, 7.6], "r²SCAN+rVV10": [7.2, 8.0, 8.6], "optB88-vdW": [5.5, 6.6, 7.4], "RPBE": [6.1, 7.1, 7.8], "range": [1.7, 1.4, 1.2], "range_without_RPBE": [1.7, 1.4, 1.2]}}}, "in_rev-vdW-DF2": {"apart": {"Al(hfac)(CH3)*": "O to 1 Al (×2); C to 1 Al (×2)", "Al(hfac)*": "Al to 4 Al and 1 Cu; O to 1 Al (×2); C to 1 Al", "CH3*": "C to 1 Al"}, "along_the_path": {"before": {"eV_against_the_top_on_the_structures_mesh": -0.89, "parting_Al1–C2_Å": 1.95, "bonded": "Al to 2 Al; O to 1 Al; C to 1 Al (×2)"}, "top": {"eV_against_the_top_on_the_structures_mesh": 0.0, "parting_Al1–C2_Å": 2.51, "bonded": "Al to 3 Al; C to 1 Al (×2); O to 1 Al"}, "after": {"eV_against_the_top_on_the_structures_mesh": -0.51, "parting_Al1–C2_Å": 4.07, "bonded": "Al to 3 Al and 1 Cu; C to 1 Al (×2); O to 1 Al"}}, "at_the_top": {"bonds_to_the_slab_Å": {"Al1–Al(s)": [2.54, 2.78, 2.99], "C2–Al(s)": [2.08], "O6–Al(s)": [1.85], "C7–Al(s)": [2.2]}, "own_bonds_Å": {"Al1–C2": 2.51, "Al1–O6": 1.87, "O6–C7": 1.48, "C7–C8": 1.5, "C8–C10": 1.37, "Al1–O11": 1.78, "C10–O11": 1.33, "C12–F13": 1.35, "C12–F14": 1.36, "C12–F15": 1.35, "C16–F17": 1.35, "C16–F18": 1.36, "C16–F19": 1.37}, "bader_charge_e": -2.17, "bader_charges_e": {"Al1": 1.23, "C2": -0.77, "O6": -1.45, "C7": -0.06, "C8": -0.13, "C10": 0.64, "O11": -1.32, "C12": 1.74, "F13": -0.62, "F14": -0.64, "F15": -0.64, "C16": 1.7, "F17": -0.64, "F18": -0.62, "F19": -0.66}, "work_function_eV": {"clean": 4.06, "with_it": 4.3}, "largest_move_of_a_slab_atom_Å": 0.58, "wavenumbers_cm-1": "103i 36 47 52 56 65 67 104 119 126 133 148 168 183 212 241 269 286 313 344 373 391 404 478 488 490 519 526 536 591 605 618 657 668 698 736 773 787 871 907 1012 1041 1062 1086 1107 1118 1168 1200 1232 1343 1351 1423 1550 2778 2900 2987 3094", "structure_Å": "Al1 0.00 0.00 1.78; C2 1.66 -1.75 2.47; H3 2.69 -2.01 2.78; H4 1.54 -0.78 3.02; H5 0.97 -2.48 2.94; O6 1.25 1.35 1.46; C7 1.25 2.75 1.95; C8 -0.09 3.12 2.50; H9 -0.28 4.18 2.67; C10 -0.96 2.22 3.06; O11 -0.87 0.89 3.06; C12 -2.22 2.69 3.76; F13 -2.21 2.30 5.05; F14 -3.33 2.15 3.19; F15 -2.37 4.03 3.73; C16 2.29 2.78 3.06; F17 2.40 4.03 3.58; F18 1.99 1.94 4.09; F19 3.53 2.41 2.63; Al(s) 1.17 1.30 -0.38; Al(s) -1.10 -1.29 -0.11; Al(s) 1.71 -2.03 0.40; Al(s) 1.87 4.02 0.25"}}, "notes": ["Whatever has over nine atoms other than H is in a wider cell than the rest. Each energy is taken against its own cell's clean slab."], "run_times": ["a search for a fragment's poses with the learned potential PET-MAD (129 atoms): 1,142 s on 16 vCPUs (AMD EPYC).", "a search for a step's saddles with the learned potential PET-MAD (129 atoms): 2,729 s on 16 vCPUs (AMD EPYC).", "rev-vdW-DF2 search for a saddle and its ends in our DFT code, with the learned potential PET-MAD choosing the steps, 2 runs (129 atoms): 313 to 1,483 s each on 16 vCPUs (AMD EPYC).", "rev-vdW-DF2 relaxation of a slab in our DFT code (110 atoms): 31 s on 16 vCPUs (AMD EPYC).", "rev-vdW-DF2 single point on a slab in our DFT code, with a search for lower electronic states, 3 runs (110 to 129 atoms): 26 to 415 s each on 16 vCPUs (AMD EPYC).", "r²SCAN+rVV10 single point on a slab in our DFT code, with a search for lower electronic states, 2 runs (110 to 129 atoms): 165 to 328 s each on 16 vCPUs (AMD EPYC).", "optB88-vdW single point on a slab in our DFT code, with a search for lower electronic states, 2 runs (110 to 129 atoms): 61 to 107 s each on 16 vCPUs (AMD EPYC).", "RPBE single point on a slab in our DFT code, with a search for lower electronic states, 2 runs (110 to 129 atoms): 47 to 124 s each on 16 vCPUs (AMD EPYC).", "searches for saddles and their ends with a learned potential, and not DFT (129 atoms): 35 s on one shared H100.", "rev-vdW-DF2 force constants of an adsorbate by finite differences in our DFT code, 4 runs (129 atoms): 973 to 1,021 s each on 16 vCPUs (AMD EPYC)."]}